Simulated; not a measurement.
{"step": "Mo(CH3)F5* + H* → MoF5* + CH4*", "face": "Mo(110)", "about": "Part of a network of reactions for the thermal atomic layer deposition of Mo on itself. The slab was cut from the crystal at rev-vdW-DF2's lattice (a = 3.149 Å), and is 6.7 Å thick, with its lowest 50% of atoms held. In rev-vdW-DF2's tests of this slab with Cl, CO and an adatom, a finer k-mesh than the energies' moved an energy of adsorption by up to 0.03 eV (1.5%), a wider cell (where the site was the same) by 0.02 eV (0.8%), and more held layers by 0.02 eV (0.9%), where the percentages are of those energies' mean size. ", "method": "Plane-wave PAW DFT in our DFT code. rev-vdW-DF2 made the structures and vibrations, from starts that learned potentials proposed, and r²SCAN+rVV10, optB88-vdW and RPBE are single points on those structures. optB88-vdW is close kin to rev-vdW-DF2, so their agreement shows little, and RPBE has no dispersion, so it binds large fragments too weakly. A star marks what is adsorbed. Each fragment is alone in its cell on a clean face, where a film that grows is crowded and rough. Energies are electronic, with no zero-point energy unless they say so. The slab is Mo64, with its lowest 32 atoms held, in a cell of 1.12 nm² by 25 Å, with a dipole correction. Its k-mesh is 2×2 shifted for structures and 3×3 for energies, which are extrapolated from a Gaussian smearing of 0.2 eV. Each energy had a search for lower electronic states. rev-vdW-DF2's also tested for a magnet, and the other methods have spin only where it found one. Wavenumbers are with the slab held still, so by the reduced mass the stretch of a bond to one of its atoms is too low, by up to about half where that atom is much the lighter. Reactants and products are each at their lowest found, and apart, from runs that aren't among those timed here. For a metal complex that any cycle doses, a whole silane, H2, O2, O3 and N2O, that is only among the forms in which it lands from the gas. Atoms count as bonded within 1.22 times the sum of their covalent radii plus 0.1 Å, and hollows of different stacking aren't told apart.", "search": "The learned potential PET-MAD began 36 scans and 80 guesses with the bonds half made, and refined the lowest. Another learned potential climbed from 32 copies of the lowest tops. DFT tried 1 of the lowest paths, and a lower one may exist. Moves between sites and conformers are taken to be faster than the step. One calculator jumped between all these structures, which is the likely cause of any warning on its trajectory's energy.", "known_errors": ["Against 15 barriers of small molecules on Ru, Rh, Ir and NiAl, derived from measurements (three are those of functionals that match molecular beams, one of them RPBE), the mean absolute error was 0.41 eV (46% of the mean size) in rev-vdW-DF2, 0.50 (55%) in r²SCAN+rVV10, 0.35 (39%) in optB88-vdW and 0.16 (18%) in RPBE. On average rev-vdW-DF2 put the 7 from the gas 0.56 eV (77%) too low, the 5 splittings on the surface 0.29 eV (31%) too low and the 3 recombinations 0.28 eV (22%) too high. In rev-vdW-DF2, 29 differences between them of over 0.2 eV (0.87 on average) were 58% off, and 86% had the right sign. So rev-vdW-DF2 missed our pass mark (0.2 eV and 25%, with differences under 50% off and 85% right in sign). RPBE met it. Trends between faces are barely tested. No measured case had a halogen, a precursor or a large ligand, or was on Mo or a silicide.", "In all 26 whole reactions that were checked against tabulated enthalpies (of metal halides, carbonyls and RuO₄), all four methods put the way from the gaseous precursor to the film too far uphill, by a mean 1.6 to 1.9 eV a molecule (47% to 57% of the mean size). Their spread doesn't show this error, and how it's shared among the steps is unknown.", "A random 162 steps were searched again on PET-MAD alone, about three times as hard and from another seed. In rev-vdW-DF2 its top was over 0.1 eV lower (about 14% of a typical barrier) in 24, and that much higher in 11. Only 10 of the lower ones were converged saddles that lead to the products, and those were at most 0.5 eV lower.", "As a test of the program alone, VASP made r²SCAN+rVV10 single points on the same structures for 1099 steps of smaller fragments without spin. Its barriers differed from our DFT code's by a mean 0.004 eV (0.6% of their mean size), and by at most 0.03."], "outcome": "On the lowest proposed path DFT couldn't converge this step's saddle, so the barrier is only an estimate, which may be too high or too low. The top is no stationary point: DFT relaxed it with its reacting coordinates held where PET-MAD's path was highest, and with springs on any other bond within the adsorbate that was about to part. Its distances from the slab were held too, as a first relaxation slid away from that point or was otherwise unsound. ", "in_rev-vdW-DF2": {"apart": {"H*": "H to 3 Mo", "MoF5*": "Mo to 4 Mo; F to 1 Mo (×4)", "CH4*": "no bond to the slab"}, "at_the_top": {"bonds_to_the_slab_Å": {"Mo1–Mo(s)": [2.55, 2.56, 2.81], "F6–Mo(s)": [2.24], "F7–Mo(s)": [2.12, 2.17], "F8–Mo(s)": [2.26], "F9–Mo(s)": [2.1, 2.18], "F10–Mo(s)": [2.06], "H11–Mo(s)": [2.0, 2.02, 2.09]}, "own_bonds_Å": {"Mo1–C2": 2.26, "Mo1–F6": 2.03, "Mo1–F7": 2.43, "Mo1–F8": 2.02, "Mo1–F9": 2.45, "Mo1–F10": 2.44}, "bader_charge_e": -2.82, "bader_charges_e": {"Mo1": 1.26, "C2": -0.29, "F6": -0.66, "F7": -0.7, "F8": -0.67, "F9": -0.7, "F10": -0.71}, "work_function_eV": {"clean": 4.84, "with_it": 4.84}, "d_band_centre_of_the_bonded_atoms_when_clean_eV": -0.21, "largest_move_of_a_slab_atom_Å": 0.2, "wavenumbers_cm-1": "91i 45 65 83 113 154 164 178 192 205 236 248 266 302 317 359 368 407 422 436 445 465 585 630 709 896 1119 1162 1368 1381 2865 3026 3094", "structure_Å": "Mo1 0.00 0.00 2.09; C2 1.56 1.14 3.26; H3 0.96 1.23 4.19; H4 2.44 0.51 3.43; H5 1.83 2.15 2.93; F6 0.36 -1.98 2.34; F7 2.27 -0.78 1.68; F8 -1.89 0.71 2.13; F9 -1.79 -1.63 1.68; F10 -0.26 2.41 1.79; H11 2.99 1.56 1.20; Mo(s) -0.26 -2.05 0.18; Mo(s) -1.28 0.65 -0.04; Mo(s) 1.52 0.53 0.11; Mo(s) 2.55 -2.06 0.01; Mo(s) -3.07 -1.96 0.04; Mo(s) 0.64 3.14 0.08; Mo(s) 3.28 3.16 0.03; Mo(s) 4.33 0.64 -0.01"}}, "notes": ["Mo(CH3)F5* has no energy, as it relaxed to MoF4* + CH3* + F*."], "run_times": ["a search for a fragment's poses with the learned potential PET-MAD (74 atoms): 774 s on 16 vCPUs (AMD EPYC).", "a search for a step's saddles with the learned potential PET-MAD (75 atoms): 1,626 s on 16 vCPUs (AMD EPYC).", "rev-vdW-DF2 search for a saddle and its ends in our DFT code, with the learned potential PET-MAD choosing the steps (75 atoms): 4,989 s on 16 vCPUs (Intel Xeon).", "rev-vdW-DF2 relaxation of a slab in our DFT code (64 atoms): 29 s on 16 vCPUs (AMD EPYC).", "rev-vdW-DF2 single point on a slab in our DFT code, with a search for lower electronic states, 3 runs (64 to 75 atoms): 20 to 559 s each on 16 vCPUs (AMD EPYC, Intel Xeon).", "r²SCAN+rVV10 single point on a slab in our DFT code, with a search for lower electronic states, 2 runs (64 to 75 atoms): 166 to 407 s each on 16 vCPUs (AMD EPYC, Intel Xeon).", "optB88-vdW single point on a slab in our DFT code, with a search for lower electronic states, 2 runs (64 to 75 atoms): 41 to 237 s each on 16 vCPUs (AMD EPYC, Intel Xeon).", "RPBE single point on a slab in our DFT code, with a search for lower electronic states, 2 runs (64 to 75 atoms): 45 to 183 s each on 16 vCPUs (AMD EPYC, Intel Xeon).", "searches for saddles and their ends with a learned potential, and not DFT (75 atoms): 26 s on one shared H100.", "rev-vdW-DF2 relaxation of a held top in our DFT code, with the learned potential PET-MAD choosing the steps (75 atoms): 106 s on 16 vCPUs (AMD EPYC).", "rev-vdW-DF2 force constants of an adsorbate by finite differences in our DFT code, 2 runs (75 atoms): 585 to 1,306 s each on 16 vCPUs (AMD EPYC, Intel Xeon)."]}